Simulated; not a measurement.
{"formula": "SrScAsO", "space_group": "Pmc2_1", "property": "Bader charges", "method": {"name": "r²SCAN, with Bader's analysis of the density", "program": "our DFT code", "known_error": "In our tests on over 100 crystals, our DFT code's and VASP's mean charges of an element differed by 0.01 e in the median, and by about 0.3 e at most, in perchlorates, where our DFT code's match a calculation with all the electrons."}, "notes": ["A Bader charge is not an oxidation state: in a salt it's usually smaller, and in an alloy it also counts how the atoms share the space.", "Our own script averages the atoms' charges, and gives any maximum of the density on a bond between two like atoms of a non-metal or metalloid to those atoms.", "The remaining notes are on the crystal's structure and ground state.", "The gap in r²SCAN is typically 20 to 30% too narrow, by our tests."], "structure": {"cell": {"a": 4.547, "b": 6.989, "c": 6.239}, "sites": [["Sr", "2a", 0, 0.2118, 0], ["Sc", "2b", 0.5, 0.3942, 0.3922], ["As", "2a", 0, 0.238, 0.5073], ["O", "2b", 0.5, 0.3673, 0.0684]], "relaxed_in": "r²SCAN", "starting_structure": "a calculated one from the Open Quantum Materials Database"}, "values": {"mean_charges_e": {"Sr": 1.51, "Sc": 1.82, "As": -1.88, "O": -1.45}, "mean_basin_volumes_Å3": {"Sr": 20.5, "Sc": 11.6, "As": 48.3, "O": 18.6}}, "ground_state": {"method": "r²SCAN", "program": "our DFT code", "energy_above_hull_meV_per_atom": 126, "magnetic_order": "none"}, "run_times": {"this_property": ["Our DFT code, r²SCAN single point with Bader charges (8 atoms, 200 k-points): 23 s on 4 vCPUs (AMD EPYC)."]}}